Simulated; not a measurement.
{"what": "The passage of one Sn atom through monolayer 1T-SnS₂ with two S vacancies, one in each face and as close as they can be.", "series": ["Metals through monolayer 1T-SnS₂ with two S vacancies, one in each face and as close as they can be (the metal changes)", "Sn through openings in monolayer 1T-SnS₂ (the opening changes)", "Sn through sheets with two chalcogen vacancies, one in each face and as close as they can be (the sheet changes)"], "method": "Plane-wave PAW DFT in our DFT code, with a smooth cutoff about 330 eV, Gaussian smearing of 0.01 eV, a dipole correction and a search for lower electronic states at each minimum and top. Structures, and every value that names no other method, are from r²SCAN+rVV10 on Γ alone, at its own lattice constant. The values of HSE06+rVV10, rev-vdW-DF2, RPBE are single points at those structures, and not their own minima or saddles. HSE06's rVV10 has our DFT code's own fitted damping. RPBE has no dispersion. Each value under energies includes the change that r²SCAN+rVV10 gave on a Γ-centred 3×3 k-mesh. The periodic cell is neutral, with one guest, and the sheet free-standing, with no substrate, metal film or field. Energies are static, with no zero-point or thermal terms, and with collinear spin and no spin–orbit coupling.", "search": "The learned potential PET-MAD-S 1.6 proposed the structures: it dropped the atom on up to ten spots of each face (or of one, where they're alike) and put it at 16 random places in the sheet, all within 3.4 Å of the defect's middle, and relaxed 4 ways through, of which 2 had their minima relaxed in DFT. The minima and tops given here were then relaxed in r²SCAN+rVV10, with every atom free and the cell fixed, the tops by a climbing elastic band. The atom was also dropped into the widest channel in r²SCAN+rVV10 itself. The path is the lowest over all those hops, which may be joined through copies by symmetry. Hops that looked far lower than the highest weren't climbed. No path was tried on which the atom stays behind in place of one of the sheet's, so a lower route may exist.", "lab_check": "The barriers are unchecked, as we found no measured one for a metal's passage through a known opening. Against related measurements, mostly on supported sheets or bulk crystals, r²SCAN+rVV10 missed two of our marks. Taking a top under the free atom's energy plus 0.3 eV as passable, it gave 4 of 5 reported outcomes (3 of them inferred with DFT's help), but not the only one that was blocked, Au at bilayer silica. For K on graphene it gave a binding 46% (0.46 eV) stronger, and a height just over 7% lower, than those on graphite, against marks of 25% and 7%. It met our marks on 6 bond lengths in graphene's holes (1.2% off on average; 4 are EXAFS fits of N-doped carbon powders) and on adatoms' sites and magnetism (5 of 6 right, but not Co's site).", "known_errors": "The search can miss a lower path or minimum. A second one, with other random starts and twice the effort, moved 5 of 58 random cases' barriers by over 0.1 eV: one down by 0.4 eV (53%), and four up by 8 to 14%. Another learned potential led DFT to a barrier over 0.1 eV lower in 2 of 27 (by 4 to 5%), and to such a deeper minimum in 1 of 28 (by 7% of its binding). Cells about twice as large moved 10 barriers by 0.05 eV on average (1.5% of their mean, but 45% of the smallest), and their binding energies by up to 7%, though the cases that depend most on the k-mesh weren't among them. In 4 cases VASP, on the same structures, differed by up to 0.02 eV in the barrier (at most 8%) and up to 0.13 eV in the binding energy (29% of that one).", "definitions": "A minimum counts if the guest has pulled none of the sheet's atoms from its place and lies within 4.2 Å of the defect's axis, or else only where no other was found. A landing is the lowest such one that an atom dropped from that side relaxed into, which can lie within the sheet, or at which the proposed paths stopped at over 2.0 Å from the middle on that side, if the way from there has the same top. A barrier is the path's top over that landing, so it leaves out the energy to get away again afterwards. The binding energy is the free atom's and the empty sheet's, less that of the deepest minimum that counts, which needn't lie on the path. A height is over the sheet's middle plane, as that lies about the atom. The solid metal is β-Sn. An atom is out of its place if it has lost over half of its bonds or, except at a landing, if the guest has taken its site. Such exchanges weren't searched for, and can lie much deeper.", "empty_sheet": {"cell": "Sn16S30", "unstrained_lattice_constant_A": 3.655, "faces_are_alike": true, "widest_straight_channel_radius_to_the_nuclei_A": 2.09, "cell_moment_muB": {"r²SCAN+rVV10": 0.0, "HSE06+rVV10": 0.0, "rev-vdW-DF2": 0.0, "RPBE": 0.0}, "highest_filled_and_lowest_empty_level_from_the_upper_vacuum_eV": {"r²SCAN+rVV10": [-6.17, -5.03], "HSE06+rVV10": [-6.42, -4.85]}, "about": "This is the lowest form that was found from starts near the plain cut. One whose atoms have hopped to other sites could be lower.", "largest_move_as_the_opening_relaxed_A": 0.64}, "free_atom_moment_muB": {"r²SCAN+rVV10": 2.0, "HSE06+rVV10": 2.0, "rev-vdW-DF2": 2.0, "RPBE": 2.0}, "outcome": "A trap lies on the path, out of which the atom has to climb about 1.6 eV in r²SCAN+rVV10, more than the barrier from above.", "energies": {"barrier_from_above_eV": {"r²SCAN+rVV10": 1.42, "HSE06+rVV10": 1.44, "rev-vdW-DF2": 1.08, "RPBE": 1.01}, "binding_energy_eV": {"r²SCAN+rVV10": 3.56, "HSE06+rVV10": 3.67, "rev-vdW-DF2": 3.61, "RPBE": 2.85}, "top_over_the_free_atom_eV": {"r²SCAN+rVV10": -1.48, "HSE06+rVV10": -1.58, "rev-vdW-DF2": -1.95, "RPBE": -1.32}, "top_over_the_deepest_minimum_eV": {"r²SCAN+rVV10": 2.08, "HSE06+rVV10": 2.09, "rev-vdW-DF2": 1.66, "RPBE": 1.54}, "deepest_minimum_over_the_solid_metal_eV": {"r²SCAN+rVV10": -0.17}, "top_over_the_solid_metal_eV": {"r²SCAN+rVV10": 1.91}, "deepest_minimum_over_an_adatom_on_the_perfect_sheet_eV": {"r²SCAN+rVV10": -1.22, "HSE06+rVV10": -1.39, "rev-vdW-DF2": -0.87, "RPBE": -0.91}, "top_over_an_adatom_on_the_perfect_sheet_eV": {"r²SCAN+rVV10": 0.86, "HSE06+rVV10": 0.7, "rev-vdW-DF2": 0.79, "RPBE": 0.63}}, "landing_from_above": {"nearest_neighbours_A": {"S": [2.58, 2.58], "Sn": [2.98]}, "guest_hirshfeld_moment_muB": 0.0, "guest_bader_charge_e": 0.9, "sheet_bonds_opened": ["S–Sn from 2.74 to 3.52 Å", "S–Sn from 2.55 to 3.24 Å"], "sheet_bonds_made": ["S–Sn from 2.97 to 2.46 Å"], "largest_move_of_a_sheet_atom_A": 0.76, "cell_moment_muB": {"r²SCAN+rVV10": 0.0, "HSE06+rVV10": 0.0, "rev-vdW-DF2": 0.0, "RPBE": 0.0}, "highest_filled_and_lowest_empty_level_from_the_upper_vacuum_eV": {"r²SCAN+rVV10": [-5.75, -4.73], "HSE06+rVV10": [-5.97, -4.56]}}, "top_of_the_path": {"nearest_neighbours_A": {"S": [2.48, 2.62]}, "guest_hirshfeld_moment_muB": 0.0, "guest_bader_charge_e": 1.01, "sheet_bonds_opened": ["S–Sn from 2.63 to 3.58 Å", "S–Sn from 2.55 to 3.37 Å", "S–Sn from 2.63 to 4.04 Å"], "largest_move_of_a_sheet_atom_A": 2.37, "cell_moment_muB": {"r²SCAN+rVV10": 0.0, "HSE06+rVV10": 0.0, "rev-vdW-DF2": 0.0, "RPBE": 0.0}, "highest_filled_and_lowest_empty_level_from_the_upper_vacuum_eV": {"r²SCAN+rVV10": [-5.81, -4.93], "HSE06+rVV10": [-6.03, -4.77]}, "energy_of_bending_the_sheet_alone_eV": 3.71}, "structures": {"about": "Cartesian positions in Å, from r²SCAN+rVV10, of the guest and of 24 of the sheet's atoms about its way.", "cell": [[14.62, 0.0, 0.0], [-7.31, 12.662, 0.0], [0.0, 0.0, 17.0]], "empty": ["Sn -0.93 1.43 -0.62", "Sn -2.73 4.71 -0.12", "S -0.83 3.43 1.08", "S -2.94 2.68 -1.66", "Sn 0.93 -1.43 0.62", "S 2.94 -2.68 1.66", "S 0.83 -3.43 -1.08", "Sn 2.96 1.70 -0.58", "S 2.75 -0.53 -1.54", "S 1.10 2.77 -1.89", "S -6.43 0.54 1.49", "Sn -4.61 -4.79 0.08", "S -2.81 -5.91 1.54", "Sn -6.46 -1.59 0.05", "S -4.83 -2.78 1.72", "Sn -4.54 1.55 0.04", "S -2.75 0.53 1.54", "S -4.48 -0.63 -1.28", "S -4.50 3.69 1.45", "Sn -0.91 -4.70 0.26", "S 0.95 -5.84 1.61", "Sn -2.96 -1.70 0.58", "S -1.10 -2.77 1.89", "S -2.71 -3.53 -1.17"], "landing_from_above": ["Sn -0.10 -0.59 2.45", "Sn -0.77 1.58 -0.90", "Sn -2.70 4.73 -0.18", "S -0.85 3.42 1.01", "S -2.94 2.73 -1.78", "Sn 1.11 -1.51 -0.11", "S 2.79 -2.64 1.48", "S 0.81 -3.70 -1.29", "Sn 2.58 1.61 -0.04", "S 2.83 -0.71 -1.68", "S 1.05 3.01 -2.00", "S -6.34 0.60 1.44", "Sn -4.61 -4.77 0.13", "S -2.77 -5.84 1.60", "Sn -6.45 -1.56 0.08", "S -4.88 -2.75 1.79", "Sn -4.67 1.66 -0.23", "S -2.33 0.38 1.61", "S -4.37 -0.61 -1.19", "S -4.48 3.61 1.34", "Sn -0.89 -4.77 0.28", "S 1.00 -5.87 1.59", "Sn -2.94 -1.76 0.72", "S -1.18 -2.91 2.16", "S -2.66 -3.45 -1.07"], "top_of_the_path": ["Sn -2.67 -1.38 -2.53", "Sn -0.98 1.67 -2.16", "Sn -2.72 4.76 -0.14", "S -0.94 3.42 0.97", "S -2.94 3.14 -2.13", "Sn 0.96 -1.41 1.02", "S 3.05 -2.72 1.87", "S 0.75 -3.40 -0.70", "Sn 2.90 1.72 -0.43", "S 2.45 -0.52 -1.23", "S 1.20 2.95 -1.97", "S -6.44 0.48 1.36", "Sn -4.71 -4.81 0.22", "S -2.88 -5.93 1.70", "Sn -6.48 -1.51 -0.15", "S -4.85 -2.60 1.74", "Sn -4.41 1.56 -0.22", "S -1.62 -0.32 -0.36", "S -4.98 -0.63 -2.00", "S -4.46 3.75 1.42", "Sn -0.81 -4.87 0.63", "S 1.03 -5.97 1.85", "Sn -2.66 -2.03 1.00", "S -1.04 -3.04 2.44", "S -2.70 -3.62 -0.92"]}, "run_times": ["relaxation with r²SCAN+rVV10 in our DFT code (3 atoms): 7 s on 8 vCPUs (AMD EPYC).", "starting structures, relaxed by the learned potential PET-MAD-S 1.6 (46 atoms): 40 s on 4 vCPUs (AMD EPYC).", "r²SCAN+rVV10 relaxations in our DFT code, with searches for lower electronic states, 27 runs (46 to 47 atoms): 23 to 183 s each on 16 vCPUs (AMD EPYC, Intel Xeon).", "a search for resting places and paths, by the learned potential PET-MAD-S 1.6 (47 atoms): 386 s on 8 vCPUs (Intel Xeon).", "r²SCAN+rVV10 climbing elastic band in our DFT code, with a search for lower electronic states at its top, 4 runs (47 atoms): 179 to 1,098 s each on 16 vCPUs (AMD EPYC, Intel Xeon).", "single points in our DFT code, with searches for lower electronic states, by r²SCAN+rVV10, rev-vdW-DF2, RPBE, 5 runs (1 to 47 atoms): 100 to 219 s each on 16 vCPUs (AMD EPYC, Intel Xeon).", "HSE06+rVV10 single point in our DFT code, started from r²SCAN+rVV10's, with searches for lower electronic states, 3 runs (47 atoms): 15 s each on one H100.", "single points in our DFT code, with searches for lower electronic states, by r²SCAN+rVV10 (46 atoms): 354 s on 16 vCPUs (AMD EPYC).", "HSE06+rVV10 single point in our DFT code, started from r²SCAN+rVV10's, with searches for lower electronic states, 2 runs (1 to 46 atoms): 21 to 22 s each on one H200.", "r²SCAN+rVV10 relaxation of the solid metal in our DFT code (2 atoms): 19 s on 8 vCPUs (AMD EPYC)."]}